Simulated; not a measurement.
{"formula": "ZnS", "space_group": "P6_3mc", "property": "spin–orbit splittings at the band edges", "method": {"name": "r²SCAN with spin–orbit coupling", "program": "dft", "known_error": "In our tests on 11 semiconductors with no atom heavier than tellurium, r²SCAN's split-off energies were typically 5% under the measured ones (in Carrier and Wei, arXiv:cond-mat/0403409), while its gaps are usually too narrow, and its spin splittings have had only one test against measurement (Sakano et al., arXiv:1205.3005)."}, "notes": ["The bands, and so the gap, were made self-consistent with spin–orbit coupling, with no atom moved.", "The remaining notes are on the crystal's structure and ground state.", "The gap in r²SCAN is typically 20 to 30% too narrow, by our tests."], "values": {"r²SCAN_gap_without_the_coupling_eV": 2.71, "r²SCAN_gap_with_the_coupling_eV": 2.69, "valence_top_at": "Γ", "conduction_bottom_at": "Γ", "valence_spin_splitting_meV": 0, "valence_spin_splitting_coefficient_α_eV_Å": "under 0.05", "conduction_spin_splitting_meV": 0, "conduction_spin_splitting_coefficient_α_eV_Å": "under 0.05"}, "measured": ["Measured on ZnS (sphalerite, F-43m): band gap 3.67 eV.", "Measured on ZnS (β, zincblende, F-43m): band gap 3.84 eV.", "Measured on ZnS (phase not stated): band gap 3.66 eV (300 K)."], "structure": {"cell": {"a": 3.81, "c": 43.577}, "sites": [["Zn", "2a", 0, 0, 0], ["Zn", "2a", 0, 0, 0.2142], ["Zn", "2b", "1/3", "2/3", 0.0714], ["Zn", "2b", "1/3", "2/3", 0.2856], ["Zn", "2b", "1/3", "2/3", 0.4286], ["Zn", "2b", "1/3", "2/3", 0.6428], ["Zn", "2b", "1/3", "2/3", 0.8571], ["S", "2a", 0, 0, 0.0535], ["S", "2a", 0, 0, 0.2677], ["S", "2b", "1/3", "2/3", 0.1249], ["S", "2b", "1/3", "2/3", 0.3391], ["S", "2b", "1/3", "2/3", 0.4821], ["S", "2b", "1/3", "2/3", 0.6963], ["S", "2b", "1/3", "2/3", 0.9107]], "relaxed_in": "r²SCAN", "starting_structure": "a calculated one from the Materials Project"}, "ground_state": {"method": "r²SCAN", "program": "dft", "energy_above_hull_meV_per_atom": 0, "magnetic_order": "none"}, "notes_on_the_results": {"notes": ["Without the coupling, neither edge is a threefold level that lies clear of the other bands, so no split-off energy is given.", "Spins at the valence edge: the band's two branches lie within 1 meV of each other. Near Γ they have no splitting that is linear in k, or one with a coefficient under 0.05 eV Å.", "Spins at the conduction edge: the band's two branches lie within 1 meV of each other. Near Γ they have no splitting that is linear in k, or one with a coefficient under 0.05 eV Å."]}, "run_times": {"this_property": ["r²SCAN+SOC single point with band energies (28 atoms, 36 k-points, with a search for the band edges over many further k-points): 90 s on 16 vCPUs (AMD EPYC)."]}}